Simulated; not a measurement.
{"formula": "MgSiO3", "space_group": "Pbca", "property": "large polarons", "method": {"name": "r²SCAN, by Fröhlich's model and Feynman's solution of it, from the band masses, the Born charges and the vibrations at Γ", "program": "dft", "known_error": "In our tests on six simple semiconductors and halides, the electrons' coupling lay within 20% of the value that follows from measurements in five (listed by Devreese, arXiv:cond-mat/0004497) and was half of it in CuCl (whose measured phonon we took from memory), and holes, edges of d or f bands and compounds of Pb, Bi or Po weren't tested."}, "notes": ["Masses are in electron masses, at the polar phonons' energy from each band edge, and α is the Fröhlich coupling. The model leaves out short-range forces, which can trap a carrier whatever its α.", "The remaining notes are on the crystal's structure and ground state.", "The gap in r²SCAN is typically 20 to 30% too narrow, by our tests."], "caution": "Some of these results are doubtful; see the notes after them.", "values": {"electron_frohlich_coupling": 1.91, "electron_polaron_binding_meV": 167, "electron_polaron_mass_m_e": 0.64, "hole_frohlich_coupling": 9.75, "hole_polaron_binding_meV": null, "hole_polaron_mass_m_e": null, "mean_longitudinal_polar_phonon_meV": 85}, "structure": {"cell": {"a": 5.174, "b": 18.238, "c": 8.811}, "sites": [["Mg", "8c", 0.1359, 0.1241, 0.1543], ["Mg", "8c", 0.143, 0.1232, 0.5128], ["Si", "8c", 0.0497, 0.7284, 0.6582], ["Si", "8c", 0.2004, 0.0265, 0.8373], ["O", "8c", 0.0327, 0.6833, 0.1596], ["O", "8c", 0.0412, 0.6889, 0.4973], ["O", "8c", 0.1062, 0.5525, 0.6939], ["O", "8c", 0.1674, 0.1969, 0.7213], ["O", "8c", 0.1882, 0.5674, 0.9827], ["O", "8c", 0.1987, 0.5623, 0.3402]], "relaxed_in": "r²SCAN", "starting_structure": "a measured one from the Crystallography Open Database"}, "ground_state": {"method": "r²SCAN", "program": "dft", "energy_above_hull_meV_per_atom": 0, "magnetic_order": "none"}, "notes_on_the_results": {"notes": ["ε∞ is 2.73 and ε₀ is 6.93, and 1/ε∞ − 1/ε₀, as a mean over directions, is 0.221. The longitudinal polar modes that screen most lie between 45 and 141 meV. One mean stands for them only roughly.", "Electrons, at Γ: the conductivity mass is 0.44, and α uses ⟨√m⟩² = 0.44. Summed over the polar modes, α is 1.91, and with a mean phonon of 85 meV the length √(ħ/2mω) is 10.1 Å. The polaron is bound by 167 meV, and its mass is 0.64.", "Holes, at Γ: the conductivity mass is 5.1, and α uses ⟨√m⟩² = 11, over 2 bands. Summed over the polar modes, α is 9.75, and with a mean phonon of 84 meV the length √(ħ/2mω) is 2.0 Å. The polaron is bound by 1090 meV, and its mass is 2000. With the band's anisotropy, the coupling is taken to add to the polaron's mass as α = 12.81 would in a round band. The bands' mixing, which is left out, would make the polaron heavier. By direction and band, the masses run from about 1.2 to 91 or more, so one mass stands for them only roughly. The polaron's binding and mass count as no value, since so strongly coupled a carrier may well trap itself and hop, which a large polaron's model doesn't describe."]}, "run_times": {"this_property": ["r²SCAN DFPT Γ-point phonons, permittivity and Born charges with their ground state (80 atoms, 12 k-points, further k-points of its own for the field's response): 6.1 min on 16 vCPUs (AMD EPYC).", "r²SCAN single point with band energies (80 atoms, 12 k-points, bands at 56 k-points): 56 s on 16 vCPUs (AMD EPYC).", "Together these used 1.9 vCPU-hours."]}}